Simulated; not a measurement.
{"formula": "Sr3Lu(BO3)3", "space_group": "R-3", "property": "band gap", "method": {"name": "HSE06, without phonons or spin–orbit coupling, but for the values that name the coupling", "program": "dft"}, "notes": ["HSE06's band edges were sought on its k-mesh, at points where the ground state's bands lie at or near their edges, and where its own levels pointed to a narrower gap. So a place that symmetry doesn't fix is usually taken from those bands, and is only rough.", "Coordinates of k are in the reciprocal axes of the conventional cell."], "values": {"band_gap_eV": 6.57, "gap_type": "indirect", "valence_top_at": "near k = (0.67, −0.56, 0.17)", "conduction_bottom_at": "Γ", "least_direct_gap_eV": 6.61, "least_direct_gap_at": "Γ", "band_gap_with_spin_orbit_eV": 6.54}, "structure": {"cell": {"a": 12.281, "c": 9.32}, "sites": [["Sr", "18f", 0.0411, 0.4675, 0.3112], ["Lu", "3a", 0, 0, 0], ["Lu", "3b", 0, 0, 0.5], ["B", "18f", 0.057, 0.1988, 0.2357], ["O", "18f", 0.0004, 0.7376, 0.8118], ["O", "18f", 0.0409, 0.8784, 0.1432], ["O", "18f", 0.0555, 0.1722, 0.3805]], "relaxed_in": "r²SCAN", "starting_structure": "a guess, made by putting other elements into another crystal's structure, and relaxing or resizing it with learned potentials"}, "ground_state": {"method": "r²SCAN", "program": "dft", "energy_above_hull_meV_per_atom": 0, "band_gap_eV": 5.47, "magnetic_order": "none"}, "notes_on_the_results": {"notes": ["The gap with spin–orbit coupling is HSE06's, less the 0.03 eV that the coupling takes from the gap in r²SCAN on this structure."], "on_the_method": {"known_error": "In our tests on 19 crystals other than halides to which it gave over 6 eV, HSE06 missed the measured gap, mostly an edge of absorption, by 0.65 eV on average, and was usually too narrow."}}, "run_times": {"this_property": ["HSE06 single point with band energies (32 atoms, 3×3×3 k-mesh, bands at 4 k-points): 25 s on 16 vCPUs (AMD EPYC).", "r²SCAN+SOC single point with band energies (32 atoms, 3×3×3 k-mesh, with a search for the band edges over many further k-points): 30 s on 16 vCPUs (Intel Xeon).", "Together these used 15 vCPU-minutes.", "Of these, the runs added for a study of the band edges with spin–orbit coupling (methods run: r²SCAN+SOC) used 8.0 vCPU-minutes.", "A calculation may also rest on runs that weren't added for it."]}}